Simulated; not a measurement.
{"formula": "K2Mg(CO3)2", "space_group": "R-3m", "property": "the elastic constants, and the bulk, shear and Young's moduli", "method": {"name": "small strains, starting from the crystal as relaxed in optB88-vdW", "program": "VASP 6.6.1", "run_in": "optB88-vdW", "as_run": ["VASP strained the relaxed crystal, in optB88-vdW."], "by_quantity": ["bulk modulus: optB88-vdW, Hill's mean"], "in_general": "The cell is strained slightly along each independent direction, its atoms are relaxed, and the elastic constants are read from the stresses, in the ground state's own method and magnetic order. The moduli are Hill's means for a dense polycrystal at 0 K. They say how a perfect crystal gives at first, and nothing of when it yields or breaks. Our DFT code, VASP or ABINIT gives the forces and stresses, and our own scripts fit the constants to them. Outside our DFT code they also relax the atoms, and they correct VASP's stress for its cutoff."}, "notes": ["VASP strained the relaxed crystal, in optB88-vdW."], "caution": "Some of these results are doubtful; see the notes after them.", "values": {"bulk_modulus_in_GPa": 65, "shear_modulus_in_GPa": 27, "Young's_modulus_in_GPa": 71}, "structure": {"cell": {"a": 5.178, "c": 17.085}, "sites": [["K", "6c", 0, 0, 0.2104], ["Mg", "3a", 0, 0, 0], ["C", "6c", 0, 0, 0.4046], ["O", "18h", 0.1447, 0.8553, 0.594]], "relaxed_in": "optB88-vdW", "starting_structure": "a calculated one from the Materials Project"}, "notes_on_the_results": {"notes": ["Elastic constants in GPa (atoms relaxed under strains of about 1%, x along a and y in the plane of a and b): C₁₁ = 177, C₁₂ = 55.8, C₁₃ = 32.2, C₃₃ = 66.1, C₄₄ = 9.5, C₁₄ = 0.1.", "A polycrystal, by Hill's mean: bulk modulus 64.8 GPa, shear modulus 27.0 GPa, Young's modulus 71.1 GPa, Poisson's ratio 0.32. The crystal is so anisotropic that the mean is only a rough guide, since Reuss's and Voigt's bounds put the shear modulus between 18.1 and 35.9 GPa."]}, "run_times": {"this_calculation": ["The learned potential PET-OMat, finite-difference Hessian to precondition DFT's relaxation, 5 runs (11 atoms): 13 to 17 s each on 4 vCPUs (AMD EPYC), summing to 71 s.", "VASP, optB88-vdW relaxation in a fixed cell for the elastic constants, 5 runs (11 atoms, 196 k-points): from 98 s (2 steps) to 4.4 min (3 steps) on 16 vCPUs, summing to 18 min.", "Together these used 4.8 vCPU-hours."]}}